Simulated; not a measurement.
{"formula": "Te", "space_group": "C2/m", "property": "band gap", "method": {"name": "HSE06, without phonons or spin–orbit coupling, but for the values that name the coupling", "program": "dft", "known_error": "In our tests HSE06 closed several narrow gaps, of up to 0.3 eV, and an optical one of 0.75 eV. A zero can also be false where the real crystal has a lower symmetry."}, "notes": ["The calculation keeps the crystal's symmetry, so it could miss a gap that needs orbitals or charges to order, or atoms to pair."], "structure": {"cell": {"a": 7.538, "b": 4.272, "c": 5.968, "beta": 90.81}, "sites": [["Te", "2a", 0, 0, 0], ["Te", "4i", 0.3119, 0, 0.3381]], "relaxed_in": "r²SCAN+rVV10", "starting_structure": "a calculated one from the Materials Project"}, "values": {"band_gap_eV": 0.0, "band_gap_with_spin_orbit_eV": 0.0}, "measured": ["Measured on Te (trigonal): band gap 0.33 eV (300 K, direct).", "Measured on Te (P3121): band gap 0.34 eV (298 K)."], "ground_state": {"method": "r²SCAN+rVV10", "program": "dft", "energy_above_hull_meV_per_atom": 57, "band_gap_eV": 0.0, "band_gap_with_spin_orbit_eV": 0.0, "magnetic_order": "none"}, "notes_on_the_results": {"notes": ["The valence and conduction bands overlap, by at least 0.29 eV.", "When HSE06 is made self-consistent with spin–orbit coupling, any gap is still under 0.05 eV.", "The remaining notes are on the crystal's structure and ground state.", "The crystal lies 57 meV per atom above another structure of this formula, a measured one (COD 9008580) in space group P3_221, whose strongest bonds, judged by their lengths, form chains.", "Spin–orbit coupling takes the ground state's density of states at the Fermi level from 0.16 to 0.20 per eV per atom."]}, "run_times": {"this_property": ["HSE06 single point with band energies (3 atoms, 196 k-points, bands at 11 k-points): 71 s on 16 vCPUs (Intel Xeon).", "HSE06+SOC single point with band energies (3 atoms, 196 k-points, bands at 2 k-points): 5.3 min on 16 vCPUs (AMD EPYC).", "Together these used 1.7 vCPU-hours."]}}